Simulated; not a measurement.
{"formula": "Sr3Cu2O5", "space_group": "Immm", "property": "Bader charges", "method": {"name": "r²SCAN, with Bader's analysis of the density", "program": "our DFT code", "known_error": "In our tests on over 100 crystals, our DFT code's and VASP's mean charges of an element differed by 0.01 e in the median, and by about 0.3 e at most, in perchlorates, where our DFT code's match a calculation with all the electrons."}, "notes": ["Sites are numbered by element in the order of the structure's list, and are given only where an element's atoms differ by 0.05 e or more.", "A Bader charge is not an oxidation state: in a salt it's usually smaller, and in an alloy it also counts how the atoms share the space.", "Our own script averages the atoms' charges, and gives any maximum of the density on a bond between two like atoms of a non-metal or metalloid to those atoms.", "The remaining notes are on the crystal's structure and ground state.", "r²SCAN can choose the wrong magnetic order, or give one to a crystal that really has none."], "caution": "The crystal's structure or ground state is in some doubt; see the notes after the results.", "structure": {"cell": {"a": 3.483, "b": 3.918, "c": 20.451}, "sites": [["Sr", "2a", 0, 0, 0], ["Sr", "4i", 0, 0, 0.186], ["Cu", "4i", 0, 0, 0.4043], ["O", "2c", 0.5, 0.5, 0], ["O", "4i", 0, 0, 0.309], ["O", "4j", 0.5, 0, 0.0954]], "relaxed_in": "r²SCAN", "starting_structure": "a calculated one, made by putting other elements into a structure from the Materials Project or the Crystallography Open Database and relaxing it with the learned potential PET-OMat"}, "values": {"mean_charges_e": {"Sr": 1.56, "Cu": 0.96, "O": -1.32}, "charges_of_unlike_sites_e": {"O1": -1.3, "O2": -1.37, "O3": -1.29}, "mean_basin_volumes_Å3": {"Sr": 15.9, "Cu": 12.1, "O": 13.5}}, "ground_state": {"method": "r²SCAN", "program": "our DFT code", "energy_above_hull_meV_per_atom": 3, "magnetic_order": "antiferromagnetic"}, "notes_on_the_results": {"notes": ["The remaining notes are on the crystal's structure and ground state.", "Without a U, the gap in r²SCAN of a compound with moments on an open d shell can be several times too narrow."]}, "run_times": {"this_property": ["Our DFT code, r²SCAN single point with Bader charges (20 atoms, 196 k-points, spin-polarised): 2.4 min on 16 vCPUs (Intel Xeon)."]}}